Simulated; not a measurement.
{"formula": "Sr3Ca5Mn5Ti3O24", "space_group": "P1", "property": "effective masses", "method": {"name": "r²SCAN+U without spin–orbit coupling or phonons, as the bare bands' conductivity masses, averaged over each edge's carriers at 300 K", "program": "The DFT code and BoltzTraP2 26.3.1"}, "notes": ["A carrier's mass is the harmonic mean over directions.", "The distance to the next band is the least at one k-point, among the states within 0.1 eV of the edge.", "The moments are held in their order, which a real crystal may have lost at 300 K. Another order, even of nearly the same energy, can halve or double a heavy mass.", "Values are capped at 50 mₑ. A heavier mass is only rough, and the interpolation's noise can make it far too light.", "These masses can depend strongly on the U, and with the same U two codes differed by a quarter in one of our tests. Real carriers in such a crystal may hop as small polarons, which are left out.", "The remaining notes are on the crystal's structure and ground state.", "In our tests on oxides, the gap in r²SCAN with a U missed measured ones by 0.5 eV on average, and was about as often too wide as too narrow.", "r²SCAN+U can choose the wrong magnetic order, or give one to a crystal that really has none."], "caution": "Some of these results are doubtful; see the notes after them.", "values": {"electron_mass_mₑ": 0.56, "electron_masses_by_direction_mₑ": {"along [01−1]": 0.35, "along [011]": 0.4, "along a": "over 50"}, "electron_density_of_states_mass_mₑ": 1.3, "effective_density_of_conduction_states_at_300_K_per_cm3": 3.6e+19, "distance_to_the_next_conduction_band_of_its_spin_eV": 0.01, "hole_mass_mₑ": 4.4, "hole_masses_by_direction_mₑ": {"at 3° from the normal to the ac plane": 3.1, "at 6° from a": 4.3, "at 6° from the normal to the ab plane": 7.6}, "hole_density_of_states_mass_mₑ": 6.6, "effective_density_of_valence_states_at_300_K_per_cm3": 4.2e+20, "distance_to_the_next_valence_band_of_its_spin_eV": 0.0}, "structure": {"cell": {"a": 7.587, "b": 7.586, "c": 7.594, "alpha": 90, "beta": 89.92, "gamma": 89.9}, "sites": [["Sr", "1a", 0, 0, 0], ["Sr", "1a", 0.0009, 0.5061, 0.9962], ["Sr", "1a", 0.4907, 0.0143, 0.0174], ["Ca", "1a", 0.0008, 0.9984, 0.4987], ["Ca", "1a", 0.001, 0.4927, 0.4996], ["Ca", "1a", 0.4908, 0.5228, 0.0246], ["Ca", "1a", 0.491, 0.02, 0.5241], ["Ca", "1a", 0.4928, 0.53, 0.5206], ["Mn", "1a", 0.2466, 0.2598, 0.2628], ["Mn", "1a", 0.2469, 0.2625, 0.7546], ["Mn", "1a", 0.2472, 0.7586, 0.2635], ["Mn", "1a", 0.247, 0.7604, 0.755], ["Mn", "1a", 0.7443, 0.7607, 0.7561], ["Ti", "1a", 0.7444, 0.2599, 0.2625], ["Ti", "1a", 0.7448, 0.2624, 0.7556], ["Ti", "1a", 0.745, 0.7594, 0.2635], ["O", "1a", -0.0023, 0.7891, 0.7315], ["O", "1a", 0.0012, 0.7344, 0.2921], ["O", "1a", 0.0012, 0.243, 0.7857], ["O", "1a", 0.0012, 0.2865, 0.2357], ["O", "1a", 0.2054, 0.2342, 0.5083], ["O", "1a", 0.2181, 0.0085, 0.2434], ["O", "1a", 0.2184, 0.5116, 0.7244], ["O", "1a", 0.2292, 0.7387, 0.0095], ["O", "1a", 0.2773, 0.5087, 0.2887], ["O", "1a", 0.275, 0.0101, 0.7735], ["O", "1a", 0.2819, 0.2875, 0.0072], ["O", "1a", 0.2799, 0.7876, 0.5103], ["O", "1a", 0.4906, 0.2301, 0.2934], ["O", "1a", 0.4909, 0.2828, 0.7159], ["O", "1a", 0.4913, 0.7745, 0.2397], ["O", "1a", 0.4952, 0.7208, 0.7822], ["O", "1a", 0.7158, 0.798, 0.5144], ["O", "1a", 0.7132, 0.2945, 0.008], ["O", "1a", 0.7201, 0.0067, 0.7857], ["O", "1a", 0.7213, 0.5093, 0.2985], ["O", "1a", 0.7619, 0.73, 0.0058], ["O", "1a", 0.7693, 0.0084, 0.2323], ["O", "1a", 0.7715, 0.5151, 0.7172], ["O", "1a", 0.7804, 0.224, 0.5091]], "relaxed_in": "r²SCAN+U (U = 1.7 eV on Mn and 1.4 eV on Ti)", "starting_structure": "a calculated one from the Alexandria database"}, "ground_state": {"method": "r²SCAN+U", "program": "dft", "energy_above_hull_meV_per_atom": 26, "magnetic_order": "antiferromagnetic"}, "notes_on_the_results": {"notes": ["Electrons: 0.35 mₑ along [01−1], 0.40 along [011] and 110 along a, with a harmonic mean of 0.56. Their density-of-states mass, with all bands and valleys, is 1.28 mₑ. At the edge's own wavevector, the next band of its spin lies 0.02 eV higher. Among the states within 0.1 eV of the edge, that vertical distance falls to about 0.01 eV.", "The gap of these bands, 1.27 eV, is well under HSE06's, 2.30, but HSE06 can overstate the gaps of such compounds, so either may be the nearer.", "The magnetic cell is twice as large as the crystal's primitive cell. That folds the bands, so the next band can be the same one, brought from another wavevector.", "The remaining notes are on the crystal's structure and ground state.", "In rougher runs, whose k-points may differ, another magnetic order lies only 1.8 meV per Mn above the one that is given, and has a gap in r²SCAN+U that is about 0.5 eV narrower."], "on_the_method": {"known_error": "We have no test on magnets or on bands as narrow as its holes', whose masses depend strongly on the functional and the U, and whose real carriers often hop as small polarons."}}, "run_times": {"this_property": ["r²SCAN+U single point with band energies, 11 runs (80 atoms, 48 k-points, spin-polarised): from 3.7 min (bands at 36 k-points) to 14 min (bands at 132 k-points) on 16 vCPUs (AMD EPYC), summing to 1.9 h.", "BoltzTraP2, band interpolation and Boltzmann transport (80 atoms, 48 bands, 789 irreducible k-points): 33 s on 4 vCPUs (AMD EPYC).", "Together these used 30 vCPU-hours."]}}